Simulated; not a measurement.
{"material": "Im-3m Ta(110) on Fm-3m YP(100)", "family": "joints between two conductors", "design": {"substrate": "YP", "film": "Ta", "fit": 1}, "method": "One abrupt interface between two stoichiometric slabs in vacuum, at 0 K, with the film strained to the substrate. Indices are on the axes of each space group's standard setting. Each crystal was relaxed beforehand in r²SCAN+rVV10 in VASP. The learned potential PET-MAD ranked its faces and endings, and with D3 chose the arrangement, and but for magnetic metals and some other magnets set the film's thinning and inner displacements and each slab's far face, which DFT holds as they are. r²SCAN+rVV10 in our DFT code (PAW, 480 eV, dipole correction) relaxed up to 6 Å on each side of the interface, and the same atoms of each slab alone, for up to three pairs of endings. The values are those of the pair with the highest work of separation less the cost of its two cuts, which is the potential's less what the bare slabs gain in DFT.", "check_against_measurements": {"summary": "The works were compared with published values for 30 pairs. The 6 pairs of solid elements, whose values rest on estimated surface energies, were 0.27 J/m² off (root mean square), but the 24 of a metal on a carbide, nitride or boride, mostly measured as liquid drops and then raised by 28% (the median by which the solid metals' calculated surface energies exceed their liquids' measured surface tensions), were 1.3 J/m² too high on average, and their differences hardly beat predicting none (1.15 against 1.26 J/m²). The work functions of 41 faces, nearly all of elements, were 0.31 eV off, and 0.11 eV too low on average. Works between other compounds, and the distance, are unchecked. About a fifth of the library was added after this comparison: most of its magnets, ordered alloys and semimetals, every crystal of over 24 atoms, and those with Pr, Nd or a noble gas.", "properties": {"work of separation": {"bar": "missed, with an error in a change of 1.18 J/m², against a bar of 0.45 and 1.44 for predicting no change", "least_change_taken_as_resolved": "1.45 J/m²"}, "contact potential": {"bar": "missed, with an error in a change of 0.41 eV, against a bar of 0.30 and 0.82 for predicting no change", "least_change_taken_as_resolved": "0.45 eV"}}}, "warnings": ["Nothing tests how far the two crystals would react in time, or whether this interface could be grown. Other faces, endings or oxygen contents can give very different values."], "caution": "Some of these results are doubtful; see the notes after them.", "substrate": {"formula": "YP", "space_group": "Fm-3m", "lattice_lengths_A": [5.67, 5.67, 5.67], "face": "(100)", "cells_in_the_ending": 1, "outer_planes_before_relaxing": "YP, YP at 2.8 Å", "on_the_relaxed_bare_face": "each element's outermost atom lies at a depth of 0.0 Å for P and 0.1 Å for Y", "bare_work_function_eV": 4.02}, "film": {"formula": "Ta", "space_group": "Im-3m", "lattice_lengths_A": [3.294, 3.294, 3.294], "face": "(110)", "cells_in_the_ending": 1, "outer_planes_before_relaxing": "Ta, Ta at 2.3 Å", "note": "The lattice lengths are the unstrained crystal's, and the bare levels the strained film's.", "bare_work_function_eV": 4.89}, "fit": "10 cells of Ta(110) on 5 of YP(100), with [1-13] along [001], in 80.4 Å² and 100 atoms; the film is strained by +4.1% and +0.7% in the plane and −2.7% along its normal", "values": {"work_of_separation_J_per_m2": 2.64, "shortest_distance_across_A": 2.49, "contact_potential_eV": 0.87}, "standard_errors": {}, "definitions": {"work_of_separation_J_per_m2": "The energy to part the interface into two relaxed slabs, with the film still strained.", "shortest_distance_across_A": "The shortest distance between an atom of the substrate and one of the film.", "contact_potential_eV": "The film's work function less the substrate's, on the bare faces that join."}, "search": ["the learned potential PET-MAD, with D3's dispersion, relaxed 32 placings, and has a work of separation of 2.74 J/m² for this one", "YP ends, before relaxing and in one cell of its face, in YP, YP at 2.8 Å"], "other_endings": [], "bonding": "shortest distance across 2.49 Å (Ta–P, the film's atom first); contacts within 1.17 times their covalent radii and 0.7 Å of both atoms' shortest: Ta–P 16.2 per nm² at 2.49–2.83 Å, Ta–Y 12.4 per nm² at 3.00–3.35 Å", "structure": {"cell_A": [[4.009, 4.009, 0.0], [-12.027, 8.018, 0.0], [0.0, 0.0, 36.0]], "symbols": "Y P Y P Y P Y P Y P Y P Y P Y P Y P Y P Y P Y P Y P Y P Y P Y P Y P Y P Y P Y P Y P Y P Y P Y P Y P Ta Ta Ta Ta Ta Ta Ta Ta Ta Ta Ta Ta Ta Ta Ta Ta Ta Ta Ta Ta Ta Ta Ta Ta Ta Ta Ta Ta Ta Ta Ta Ta Ta Ta Ta Ta Ta Ta Ta Ta Ta Ta Ta Ta Ta Ta Ta Ta Ta Ta", "substrate_atoms": 50, "positions_from_the_learned_potential_A": [[-8.02, 8.02, 6.69], [-6.01, 10.03, 6.57], [-6.01, 10.02, 9.41], [-8.02, 8.02, 9.44], [-8.02, 8.02, 12.26], [-6.01, 10.02, 12.26], [-6.01, 10.02, 15.06], [-8.01, 8.02, 15.06], [-8.01, 8.02, 17.8], [-6.0, 10.02, 17.79], [-4.01, 4.01, 6.69], [-2.0, 6.02, 6.57], [-2.0, 6.02, 9.41], [-4.01, 4.01, 9.44], [-4.01, 4.01, 12.26], [-2.0, 6.01, 12.26], [-1.96, 6.05, 15.08], [-3.98, 4.04, 15.1], [-3.83, 4.1, 17.83], [-1.85, 6.24, 18.39], [-4.01, 8.02, 6.69], [-6.01, 6.02, 6.57], [-6.01, 6.02, 9.41], [-4.01, 8.02, 9.44], [-4.01, 8.02, 12.26], [-6.01, 6.01, 12.26], [-5.95, 6.07, 15.05], [-3.94, 8.05, 15.08], [-3.85, 8.26, 17.8], [-5.81, 6.18, 18.48], [-0.0, 0.0, 6.69], [2.0, 2.01, 6.57], [2.0, 2.01, 9.41], [4.01, 4.01, 9.44], [0.0, 0.0, 12.26], [-10.02, 10.02, 12.26], [-10.07, 9.97, 15.05], [3.95, 3.98, 15.07], [-8.15, 11.77, 17.8], [1.82, 1.84, 18.46], [-0.0, 4.01, 6.69], [-2.0, 2.01, 6.57], [-2.0, 2.01, 9.41], [-0.0, 4.01, 9.44], [0.0, 4.01, 12.26], [-2.0, 2.0, 12.26], [-2.03, 1.96, 15.08], [-0.03, 3.98, 15.1], [-0.16, 3.91, 17.84], [-2.13, 1.77, 18.41], [-11.62, 8.42, 29.43], [1.01, 2.01, 27.3], [-11.62, 8.42, 24.99], [1.06, 2.06, 22.71], [-11.43, 8.6, 20.53], [-1.19, 2.81, 29.43], [-0.59, 4.41, 27.3], [-1.2, 2.81, 24.99], [-0.58, 4.46, 22.72], [-1.23, 2.85, 20.53], [1.61, 3.61, 29.43], [-1.8, 1.21, 27.3], [1.61, 3.61, 24.99], [-1.77, 1.24, 22.7], [1.72, 3.73, 20.37], [-5.6, 4.41, 29.43], [-5.0, 6.02, 27.3], [-5.61, 4.42, 24.99], [-5.06, 5.97, 22.71], [-5.72, 4.31, 20.37], [-2.8, 5.21, 29.43], [-2.2, 6.82, 27.3], [-2.8, 5.22, 24.99], [-2.23, 6.8, 22.7], [-2.79, 5.2, 20.52], [0.01, 6.02, 29.43], [-3.4, 3.61, 27.3], [0.01, 6.02, 24.99], [-3.42, 3.58, 22.72], [0.0, 6.02, 20.38], [-7.21, 6.82, 29.43], [-6.61, 8.42, 27.3], [-7.21, 6.82, 24.99], [-6.63, 8.43, 22.71], [-7.35, 6.71, 20.54], [-4.4, 7.62, 29.43], [-7.81, 5.22, 27.3], [-4.4, 7.62, 24.99], [-3.84, 9.19, 22.73], [-4.61, 7.47, 20.55], [-8.81, 9.22, 29.43], [-8.21, 10.83, 27.3], [-8.81, 9.23, 24.99], [-8.18, 10.88, 22.73], [-8.69, 9.34, 20.54], [-6.0, 10.02, 29.43], [-9.41, 7.62, 27.3], [-6.01, 10.03, 24.99], [-9.41, 7.63, 22.71], [-6.01, 10.04, 20.29]], "relaxed_positions_A": [[-8.02, 8.02, 6.69], [-6.01, 10.03, 6.57], [-6.01, 10.02, 9.41], [-8.02, 8.02, 9.44], [-8.02, 8.02, 12.26], [-6.01, 10.02, 12.26], [-6.01, 10.02, 15.05], [-8.02, 8.02, 15.05], [-8.01, 8.02, 17.77], [-6.01, 10.02, 17.81], [-4.01, 4.01, 6.69], [-2.0, 6.02, 6.57], [-2.0, 6.02, 9.41], [-4.01, 4.01, 9.44], [-4.01, 4.01, 12.26], [-2.0, 6.01, 12.26], [-1.98, 6.05, 15.05], [-3.98, 4.04, 15.11], [-3.85, 4.1, 17.83], [-1.86, 6.27, 18.46], [-4.01, 8.02, 6.69], [-6.01, 6.02, 6.57], [-6.01, 6.02, 9.41], [-4.01, 8.02, 9.44], [-4.01, 8.02, 12.26], [-6.01, 6.01, 12.26], [-5.97, 6.06, 15.02], [-3.95, 8.04, 15.09], [-3.87, 8.25, 17.81], [-5.82, 6.16, 18.51], [-0.0, 0.0, 6.69], [2.0, 2.01, 6.57], [2.0, 2.01, 9.41], [4.01, 4.01, 9.44], [0.0, 0.0, 12.26], [-10.02, 10.02, 12.26], [-10.07, 9.98, 15.02], [3.95, 3.99, 15.09], [-8.15, 11.79, 17.8], [1.82, 1.86, 18.5], [-0.0, 4.01, 6.69], [-2.0, 2.01, 6.57], [-2.0, 2.01, 9.41], [-0.0, 4.01, 9.44], [0.0, 4.01, 12.26], [-2.0, 2.0, 12.26], [-2.03, 1.97, 15.04], [-0.02, 3.98, 15.12], [-0.16, 3.91, 17.83], [-2.14, 1.75, 18.48], [-11.62, 8.42, 29.47], [1.0, 2.01, 27.34], [-11.63, 8.43, 25.02], [1.05, 2.07, 22.75], [-11.43, 8.6, 20.59], [-1.2, 2.81, 29.47], [-0.6, 4.42, 27.34], [-1.2, 2.81, 25.02], [-0.58, 4.45, 22.77], [-1.24, 2.86, 20.59], [1.61, 3.61, 29.47], [-1.81, 1.21, 27.34], [1.6, 3.61, 25.02], [-1.78, 1.23, 22.76], [1.7, 3.74, 20.43], [-5.61, 4.41, 29.47], [-5.01, 6.02, 27.34], [-5.61, 4.42, 25.02], [-5.06, 5.96, 22.76], [-5.71, 4.29, 20.43], [-2.8, 5.22, 29.47], [-2.21, 6.82, 27.34], [-2.81, 5.22, 25.02], [-2.24, 6.8, 22.76], [-2.77, 5.18, 20.58], [0.0, 6.02, 29.47], [-3.41, 3.61, 27.34], [-0.0, 6.02, 25.02], [-3.43, 3.59, 22.77], [-0.0, 6.02, 20.44], [-7.21, 6.82, 29.47], [-6.62, 8.42, 27.34], [-7.22, 6.82, 25.02], [-6.64, 8.42, 22.75], [-7.35, 6.71, 20.56], [-4.41, 7.62, 29.47], [-7.82, 5.22, 27.34], [-4.41, 7.62, 25.02], [-3.86, 9.19, 22.78], [-4.61, 7.46, 20.6], [-8.82, 9.22, 29.47], [-8.22, 10.83, 27.34], [-8.82, 9.23, 25.02], [-8.18, 10.87, 22.78], [-8.69, 9.33, 20.56], [-6.01, 10.03, 29.47], [-9.42, 7.62, 27.34], [-6.02, 10.03, 25.02], [-9.41, 7.63, 22.75], [-6.02, 10.03, 20.3]], "largest_force_eV_per_A": 0.023}, "notes_on_the_results": {"warnings": ["YP has few states at its Fermi level, which its faces, strain or doping can therefore move, and it's calculated without spin–orbit coupling."]}, "run_times": ["structure search with the learned potential PET-MAD and D3 (100 atoms): 78 s on 16 vCPUs (Intel Xeon).", "r²SCAN+rVV10 relaxation of a slab in our DFT code, 3 runs (50 to 100 atoms): 26 to 265 s each on 16 vCPUs (AMD EPYC).", "r²SCAN+rVV10 single point of a slab in our DFT code (100 atoms): 176 s on 60 vCPUs (AMD EPYC).", "r²SCAN+rVV10 single point of a slab in our DFT code, 2 runs (50 atoms): 65 to 121 s each on 16 vCPUs (AMD EPYC)."]}